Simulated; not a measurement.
{"material": "amorphous Sb₃₇Te₅₅Se₈", "family": "selector and phase-change alloys", "design": {"base": "Te", "second": "Sb", "second_percent": 37, "third": "Se", "third_percent": 8, "fourth": null, "fourth_percent": 0}, "nominal_atomic_percent": {"Sb": 37.0, "Se": 8.0, "Te": 55.0}, "method": "One cell of this glass, which learned potentials quenched from the melt and DFT then relaxed. One cell's values scatter about the glass's. The melts were cooled under a load, which was chosen to bring six trial glasses near their measured densities. So fast a quench leaves more disorder than a real glass has, and the composition may really crystallise or unmix. VASP then calculated the cells in r²SCAN+rVV10 at one k-point, without spin. A learned potential proposes how the ions follow a strain or a field, and directions in which it slides are pinned. That can leave one cell's modulus a fifth too high. The moduli are Voigt's averages, an upper bound. Neighbours are counted within 0.4 Å of the sum of their covalent radii but not across four-membered rings, and their means are over the atoms. The mean bond length averages each kind of bond's median. The formation energy is from the elements' crystals and molecules, with no correction. The electrons' responses are plain r²SCAN's. The spectrum is of independent electrons on a finer mesh, with the empty bands raised by HSE06's shift. Tauc's line is fitted where α is 100,000 to 400,000 per cm. The index is at 1550 nm, from that spectrum alone. The index leaves out the defects' absorption, below the Tauc gap or under 0.25 eV in r²SCAN. A nearly gapless cell's index can be a fifth from the others'.", "check_against_measurements": {"summary": "Against measurements on chalcogenide films and glasses, this method's mean error, and its root-mean-square error in a change, were: density 3% low and 4% (32 cases, and 1 with no value); Young's modulus 14% low and 20% (32 cases); index 7% high and 11% (18 cases); dielectric constant κ 4% high and 24% (8 cases, and 2 with no value); Tauc gap 22% low and 29% (27 cases). Over amorphous materials of all sorts, they were 1% high and 2% for 50 bond lengths, and 1% high and 13% for 53 coordination numbers. Between like materials the Tauc gap did no better than predicting no change. There were too few cases to judge dielectric constant κ. No formation energy or thermal conductivity was compared.", "properties": {"density": {"bar": "met", "least_change_taken_as_resolved": "10%"}, "Young's modulus": {"bar": "missed, with an error in a change of 20%, against a bar of 13% and 44% for predicting no change", "least_change_taken_as_resolved": "22%"}, "refractive index": {"bar": "missed, with an error in a change of 11%, against a bar of 3.5% and 22% for predicting no change", "least_change_taken_as_resolved": "13%"}, "mean bond length": {"bar": "missed, with an error in a change of 2.7% among films, against a bar of 2% and 22% for predicting no change", "least_change_taken_as_resolved": "4%"}, "mean coordination number": {"bar": "missed, with an error in a change of 13% (15% among films), against a bar of 10% and 69% for predicting no change", "least_change_taken_as_resolved": "17%"}}, "failed": {"Tauc gap, between like materials": "an error in a change of 29%, against a bar of 9% and 24% for predicting no change"}}, "atoms_in_the_cell": {"Sb": 38, "Se": 8, "Te": 56}, "density_g_per_cm3": 5.844, "youngs_modulus_gpa": 23.947, "mean_coordination": 2.745, "mean_bond_length_angstrom": 2.889, "formation_energy_ev_per_atom": -0.028, "refractive_index": 5.121, "tauc_gap_ev": 0.714, "bulk_modulus_gpa": 19.337, "shear_modulus_gpa": 9.256, "hse06_gap_between_levels_at_gamma_ev": 0.264, "failures": ["It gave no response to a field. Its gap in r²SCAN is under 0.25 eV, which is too narrow for a finite field."], "structure_from_the_learned_potential": {"cubic_cell_side_angstrom": 15.085, "positions_angstrom": {"Sb": [[7.371, 8.073, 6.656], [10.287, 5.256, 6.348], [6.527, 0.875, 10.493], [11.375, 9.448, 4.564], [3.434, 14.726, 9.09], [1.006, 12.991, 12.387], [5.31, 11.109, 1.623], [12.315, 14.499, 13.459], [6.554, 4.353, 13.229], [5.03, 7.119, 3.571], [4.447, 11.14, 7.428], [0.847, 1.825, 12.083], [9.337, 7.639, 12.894], [7.445, 4.207, 4.622], [13.026, 4.044, 9.429], [11.886, 8.228, 9.326], [1.813, 3.474, 9.256], [10.808, 3.204, 13.324], [5.483, 8.66, 13.01], [0.781, 4.802, 1.458], [9.623, 14.659, 12.404], [13.419, 6.185, 13.362], [7.68, 11.791, 5.144], [10.603, 13.203, 2.587], [0.395, 10.696, 9.001], [4.902, 3.214, 1.69], [11.075, 5.367, 2.271], [14.897, 14.97, 4.112], [8.025, 11.562, 9.242], [13.119, 10.33, 12.787], [14.368, 11.423, 2.07], [11.951, 2.262, 4.897], [1.055, 3.715, 5.605], [6.777, 15.066, 2.762], [5.67, 14.654, 14.265], [1.354, 10.691, 4.011], [3.433, 7.163, 9.106], [2.366, 6.152, 13.061]], "Se": [[4.43, 6.784, 14.531], [6.701, 5.508, 2.303], [12.811, 0.841, 2.867], [5.425, 6.111, 5.964], [3.069, 2.843, 7.056], [5.596, 2.419, 4.154], [0.809, 13.601, 2.1], [5.837, 9.783, 5.09]], "Te": [[0.582, 7.328, 0.088], [1.598, 1.985, 3.423], [5.13, 12.939, 3.857], [9.615, 2.996, 2.943], [13.59, 12.659, 11.081], [11.962, 12.091, 14.972], [9.569, 10.287, 6.959], [3.978, 4.612, 10.748], [2.665, 13.742, 6.465], [4.032, 12.144, 14.455], [4.234, 1.144, 12.15], [10.416, 0.877, 0.038], [6.077, 9.265, 8.995], [14.275, 8.254, 10.865], [0.736, 0.062, 9.796], [13.27, 8.248, 2.602], [9.484, 10.538, 2.723], [14.229, 1.921, 6.863], [12.724, 6.4, 7.229], [9.448, 7.127, 4.276], [6.758, 6.712, 11.361], [8.961, 11.947, 13.181], [12.913, 10.455, 7.806], [11.742, 0.205, 8.107], [2.1, 9.176, 7.221], [11.731, 8.05, 14.622], [7.899, 1.883, 6.767], [0.633, 10.684, 14.084], [7.769, 13.078, 0.894], [0.922, 6.009, 8.416], [11.286, 5.523, 11.222], [0.658, 0.023, 14.24], [6.493, 13.318, 7.436], [8.706, 6.016, 8.474], [10.154, 10.237, 11.198], [6.462, 12.169, 11.714], [2.339, 3.563, 14.571], [2.832, 5.271, 3.467], [9.155, 14.555, 4.683], [12.878, 3.955, 0.146], [10.609, 2.736, 8.516], [3.588, 12.086, 10.101], [7.733, 8.878, 14.869], [2.902, 9.483, 2.031], [4.011, 0.368, 1.33], [8.961, 5.195, 14.571], [0.138, 12.849, 7.078], [13.133, 1.882, 11.512], [5.99, 2.839, 8.504], [13.134, 4.732, 4.111], [0.027, 8.305, 4.717], [12.723, 12.236, 4.328], [8.249, 2.968, 11.419], [2.696, 8.697, 11.341], [7.148, 2.124, 0.236], [9.51, 14.233, 9.465]]}}, "structure_relaxed_by_dft": {"cubic_cell_side_angstrom": 15.218, "positions_angstrom": {"Sb": [[7.513, 8.165, 6.648], [10.448, 5.337, 6.371], [6.458, 1.015, 10.433], [11.41, 9.617, 4.432], [3.522, 14.932, 9.152], [1.157, 13.19, 12.576], [5.278, 11.213, 1.625], [12.557, 14.672, 13.6], [6.698, 4.257, 13.347], [5.165, 7.074, 3.487], [4.565, 11.23, 7.439], [0.715, 1.968, 12.267], [9.358, 7.627, 12.978], [7.568, 4.199, 4.583], [13.076, 4.11, 9.565], [12.049, 8.344, 9.432], [1.633, 3.56, 9.311], [11.013, 3.251, 13.497], [5.534, 8.704, 13.035], [0.881, 4.807, 1.606], [9.822, 14.75, 12.58], [13.563, 6.292, 13.487], [7.683, 11.901, 5.138], [10.607, 13.403, 2.577], [0.389, 10.808, 8.959], [4.836, 3.064, 1.85], [11.271, 5.485, 2.327], [14.959, 15.019, 4.09], [8.108, 11.643, 9.302], [13.308, 10.429, 12.908], [14.401, 11.57, 1.831], [12.002, 2.222, 4.843], [1.107, 3.519, 5.656], [6.769, 15.097, 2.784], [5.715, 14.864, 14.362], [1.375, 10.716, 4.511], [3.611, 7.039, 9.307], [2.36, 6.256, 13.322]], "Se": [[4.503, 6.907, 14.651], [6.699, 5.33, 2.236], [12.949, 0.875, 2.793], [5.629, 6.18, 5.889], [3.041, 2.744, 7.261], [5.767, 2.292, 4.285], [0.747, 13.663, 2.051], [5.924, 9.825, 5.161]], "Te": [[0.601, 7.321, 0.204], [1.647, 1.851, 3.426], [5.054, 13.01, 3.889], [9.79, 3.07, 2.873], [13.892, 12.76, 11.253], [12.211, 12.183, 0.044], [9.609, 10.418, 6.931], [3.883, 4.598, 10.819], [2.629, 13.889, 6.634], [4.069, 12.158, 14.498], [4.345, 1.425, 12.255], [10.622, 0.886, 0.044], [6.179, 9.368, 9.056], [14.433, 8.364, 10.976], [0.849, 0.072, 10.083], [13.27, 8.361, 2.48], [9.442, 10.753, 2.678], [14.305, 1.851, 6.847], [12.924, 6.391, 7.431], [9.5, 7.194, 4.285], [6.829, 6.679, 11.435], [9.066, 12.001, 13.242], [13.015, 10.561, 7.884], [11.712, 0.236, 8.206], [2.055, 9.304, 7.007], [11.773, 8.101, 14.715], [7.948, 1.961, 6.916], [0.667, 10.825, 14.258], [7.736, 13.191, 0.79], [1.078, 6.127, 8.283], [11.444, 5.562, 11.4], [0.64, 0.127, 14.396], [6.562, 13.398, 7.457], [8.811, 6.017, 8.478], [10.186, 10.263, 11.278], [6.471, 12.298, 11.724], [2.494, 3.656, 14.812], [2.727, 5.572, 3.689], [9.077, 14.719, 4.661], [13.055, 4.055, 0.16], [10.648, 2.846, 8.526], [3.794, 12.269, 10.193], [7.779, 8.967, 14.903], [2.862, 9.684, 2.389], [3.976, 0.247, 1.269], [9.059, 5.222, 14.71], [0.058, 13.075, 7.211], [13.121, 1.794, 11.613], [6.285, 3.262, 8.664], [13.246, 4.718, 4.218], [14.922, 8.436, 4.746], [12.744, 12.388, 4.273], [8.413, 2.774, 11.62], [2.742, 8.695, 11.406], [7.11, 2.132, 0.314], [9.625, 14.323, 9.649]]}}, "run_times": ["melt and quench on a learned NEP in LAMMPS, and an anneal on PET-MAD-S 1.6, 6 runs (98 to 102 atoms): 841 to 1,329 s each on 4 vCPUs (AMD EPYC, Intel Xeon).", "r²SCAN+rVV10 relaxation in VASP, 5 runs (98 to 102 atoms): 734 to 1,727 s each on 16 vCPUs (AMD EPYC).", "a step, with no result, 3 runs: 110 to 244 s each on 16 vCPUs (AMD EPYC).", "r²SCAN+rVV10 elastic constants in VASP, 5 runs (98 to 102 atoms): 939 to 2,364 s each on 16 vCPUs (AMD EPYC, Intel Xeon).", "HSE06 levels in VASP, 3 runs (98 to 102 atoms): 151 to 361 s each on 16 vCPUs (AMD EPYC, Intel Xeon).", "r²SCAN optical spectrum in VASP, 3 runs (98 to 102 atoms): 777 to 943 s each on 16 vCPUs (AMD EPYC)."]}